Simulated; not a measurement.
{"formula": "MnRuRh6", "space_group": "P4/mmm", "property": "magnetic ground state among collinear orders", "method": {"name": "r²SCAN", "program": "dft", "known_error": "On metals of V to Ni other than oxides and halides in our tests, it told rightly whether a magnet has a net moment or is an antiferromagnet in 82 of 96, made strong magnets' net moments 14% too large on average, and gave moments to 13 of 22 that have no magnetic order. Its competing phases and elements may have used any of our builds. Put on one zero, their energies agreed within 0.13 meV per atom in nine of ten, but about one magnetic run in fifty ended in another state."}, "notes": ["The moments are spins alone, and a site's is that within a sphere whose radius is about 0.4 of its atom's shortest bond.", "A label such as Rh2 counts that element's sites, in the structure's order.", "Plain r²SCAN's moments in the antiferromagnetic metals that we tested were about right where the measured ones are large, but 1 to 2 μB too high where those are about 2 μB or less. Plain r²SCAN also gives moments, small or large, to many metals that have no magnetic order."], "caution": "Some of these results are doubtful; see the notes after them.", "structure": {"cell": {"a": 5.374, "c": 3.797}, "sites": [["Mn", "1a", 0, 0, 0], ["Ru", "1c", 0.5, 0.5, 0], ["Rh", "2f", 0, 0.5, 0], ["Rh", "4k", 0.2532, 0.2532, 0.5]], "relaxed_in": "r²SCAN", "starting_structure": "a calculated one from the Alexandria database"}, "values": {"magnetic_order": "antiferromagnetic", "kind_of_order_is_decided_in_this_method": true, "net_moment_μB_per_formula_unit": 0.0, "site_moments_μB": {"Mn": [3.82, -3.82], "Rh2": [0.07, -0.07]}, "list_of_orders": [{"order": "the ground state's order (spins opposed in none of the Mn–Mn pairs at 3.80 Å and half at 5.37 Å)", "energy_meV_per_magnetic_atom": -57}, {"order": "spins opposed in all of the Mn–Mn pairs at 3.80 Å and half at 5.37 Å", "energy_meV_per_magnetic_atom": -27}, {"order": "spins opposed in none of the Mn–Mn pairs at 3.80 Å and all at 5.37 Å", "energy_meV_per_magnetic_atom": -10.3}, {"order": "spins opposed in all of the Mn–Mn pairs at 3.80 Å and none at 5.37 Å", "energy_meV_per_magnetic_atom": -5.5}, {"order": "parallel spins", "energy_meV_per_magnetic_atom": 0}]}, "ground_state": {"method": "r²SCAN", "program": "dft", "energy_above_hull_meV_per_atom": 13}, "notes_on_the_results": {"notes": ["By their coarse meshes of k-points, the list's energies can be several meV off.", "Spins are parallel out to 3.80 Å, and opposed in half of the Mn–Mn pairs at 5.37 Å and in half at 6.58 Å. The spins form alternating (100) layers, 5.4 Å apart.", "This is the lowest state found from six collinear starts. The list's distances and energies, per Mn, are from rougher runs with fewer k-points, on the structure relaxed from parallel spins. With the two compared states relaxed and with the full k-points, this state lies 60 meV per Mn below parallel spins. The list leaves out further states, from +16.3 up."]}}